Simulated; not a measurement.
{"series": "(EtCp)* → cyclo[C(CHCH3)CHCHCHCH]* + H* (EtCp is ethylcyclopentadienyl, C7H9) on NiSi₂(111)", "what_changes": "the layer that covers the face", "about": "These values are gathered from the members' own records, and the series may have further members that aren't given here. A pair of members is compared in the methods that have both. The methods disagree on it if two put it in opposite orders, each by more than any stated margin, and it's otherwise too close to tell if one is within that margin. Signs are counted likewise. A percentage is null where the mean size is within the margin. Agreement between methods doesn't show that they're right.", "quantities": [{"quantity": "the top above the reactants, in eV", "methods_and_checks": ["Plane-wave PAW DFT. rev-vdW-DF2 made the structures and vibrations, from starts that learned potentials proposed, and r²SCAN+rVV10, optB88-vdW and RPBE are single points on those structures. optB88-vdW is close kin to rev-vdW-DF2, so their agreement shows little. RPBE has no dispersion, so it binds large fragments too weakly, to the slab and to each other. A star marks what is adsorbed. Energies are electronic, with no zero-point energy unless they say so. PET-MAD ran with D3 dispersion. A covered cell keeps its whole layer, and no barrier to getting through that is counted. Against 15 barriers of small molecules on Ru, Rh, Ir and NiAl, derived from measurements (three are those of functionals that match molecular beams, one of them RPBE), the mean absolute error was 0.41 eV (46% of the mean size) in rev-vdW-DF2, 0.50 (55%) in r²SCAN+rVV10, 0.35 (39%) in optB88-vdW and 0.16 (18%) in RPBE. On average rev-vdW-DF2 put the 7 from the gas 0.56 eV (77%) too low, the 5 splittings on the surface 0.29 eV (31%) too low and the 3 recombinations 0.28 eV (22%) too high. In rev-vdW-DF2, 29 differences between them of over 0.2 eV (0.87 on average) were 58% off, and 86% had the right sign. So rev-vdW-DF2 missed our pass mark (0.2 eV and 25%, with differences under 50% off and 85% right in sign). RPBE met it. Trends between faces are barely tested. No measured case had a halogen, a precursor or a large ligand, or was on Mo or a silicide. That check is of clean faces. Among spectators only two values were checked, water's binding among O on Ru and CO's barrier to burning among O on Rh (with 0.44 of a layer, against the measured 0.5), and the mean absolute error was 0.18 eV (20% of the mean size) in rev-vdW-DF2, 0.33 (37%) in r²SCAN+rVV10, 0.18 (21%) in optB88-vdW and 0.27 (30%) in RPBE. These are too few for a pass."], "members": [{"member": "none", "rev-vdW-DF2": 0.75, "r²SCAN+rVV10": 0.72, "optB88-vdW": 0.8, "RPBE": 0.98}, {"member": "Si*, 18 in the cell, or 15.6 a nm²", "note": "Its own record lists doubts. ", "rev-vdW-DF2": 1.3, "r²SCAN+rVV10": 1.42, "optB88-vdW": 1.29, "RPBE": 1.47}], "agreement": {"margin": 0.05, "all methods but RPBE": {"on_each_member's_sign": {"agree": 2, "disagree": 0}, "on_each_pair's_order": {"agree": 1, "disagree": 0}}, "all methods": {"on_each_member's_sign": {"agree": 2, "disagree": 0}, "on_each_pair's_order": {"agree": 1, "disagree": 0}}, "r²SCAN+rVV10 against rev-vdW-DF2": {"on_each_member's_sign": {"agree": 2, "disagree": 0}, "on_each_pair's_order": {"agree": 1, "disagree": 0}, "mean_difference": 0.045, "mean_absolute_difference_as_percent_of_the_mean_size": 7.3, "mean_absolute_difference_in_changes_between_members_as_percent_of_their_mean_size": 27.3}, "optB88-vdW against rev-vdW-DF2": {"on_each_member's_sign": {"agree": 2, "disagree": 0}, "on_each_pair's_order": {"agree": 1, "disagree": 0}, "mean_difference": 0.02, "mean_absolute_difference_as_percent_of_the_mean_size": 2.9, "mean_absolute_difference_in_changes_between_members_as_percent_of_their_mean_size": 10.9}, "RPBE against rev-vdW-DF2": {"on_each_member's_sign": {"agree": 2, "disagree": 0}, "on_each_pair's_order": {"agree": 1, "disagree": 0}, "mean_difference": 0.2, "mean_absolute_difference_as_percent_of_the_mean_size": 19.5, "mean_absolute_difference_in_changes_between_members_as_percent_of_their_mean_size": 10.9}}}]}